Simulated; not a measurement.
{"material": "amorphous Ge₂₉In₁₉As₁₀Te₄₂", "family": "selector and phase-change alloys", "design": {"base": "Te", "second": "In", "second_percent": 19, "third": "Ge", "third_percent": 29, "fourth": "As", "fourth_percent": 10}, "nominal_atomic_percent": {"As": 10.0, "Ge": 29.0, "In": 19.0, "Te": 42.0}, "method": "One cell of this glass, which learned potentials quenched from the melt and DFT then relaxed. One cell's values scatter about the glass's. The melts were cooled under a load, which was chosen to bring six trial glasses near their measured densities. So fast a quench leaves more disorder than a real glass has, and the composition may really crystallise or unmix. VASP then calculated the cells in r²SCAN+rVV10 at one k-point, without spin. A cell counts as relaxed if no force is over 0.15 eV/Å. A learned potential proposes how the ions follow a strain or a field, and directions in which it slides are pinned. That can leave one cell's modulus a fifth too high. The moduli are Voigt's averages, an upper bound. Neighbours are counted within 0.4 Å of the sum of their covalent radii but not across four-membered rings, and their means are over the atoms. The mean bond length averages each kind of bond's median. The formation energy is from the elements' crystals and molecules, whose runs had their own cutoff and k-meshes, with no correction. The electrons' responses are plain r²SCAN's. The spectrum is of independent electrons on a finer mesh, with the empty bands raised by HSE06's shift. Tauc's line is fitted where α is 100,000 to 400,000 per cm. The index is at 1550 nm, from that spectrum alone. The index leaves out the defects' absorption, below the Tauc gap or under 0.25 eV in r²SCAN. A nearly gapless cell's index can be a fifth from the others'.", "check_against_measurements": {"summary": "Against measurements on chalcogenide films and glasses, this method's mean error, and its root-mean-square error in a change, were: density 3% low and 4% (32 cases, and 1 with no value); Young's modulus 14% low and 20% (32 cases); index 7% high and 11% (18 cases); dielectric constant κ 4% high and 24% (8 cases, and 2 with no value); Tauc gap 22% low and 29% (27 cases). Over amorphous materials of all sorts, they were 1% high and 2% for 50 bond lengths, and 1% high and 13% for 53 coordination numbers. Between like materials the Tauc gap did no better than predicting no change. There were too few cases to judge dielectric constant κ. No formation energy or thermal conductivity was compared.", "properties": {"density": {"bar": "met", "least_change_taken_as_resolved": "10%"}, "Young's modulus": {"bar": "missed, with an error in a change of 20%, against a bar of 13% and 44% for predicting no change", "least_change_taken_as_resolved": "22%"}, "refractive index": {"bar": "missed, with an error in a change of 11%, against a bar of 3.5% and 22% for predicting no change", "least_change_taken_as_resolved": "13%"}, "mean bond length": {"bar": "missed, with an error in a change of 2.7% among films, against a bar of 2% and 22% for predicting no change", "least_change_taken_as_resolved": "4%"}, "mean coordination number": {"bar": "missed, with an error in a change of 13% (15% among films), against a bar of 10% and 69% for predicting no change", "least_change_taken_as_resolved": "17%"}}, "failed": {"Tauc gap, between like materials": "an error in a change of 29%, against a bar of 9% and 24% for predicting no change"}}, "atoms_in_the_cell": {"As": 10, "Ge": 30, "In": 20, "Te": 43}, "density_g_per_cm3": 5.654, "youngs_modulus_gpa": 32.515, "mean_coordination": 3.243, "mean_bond_length_angstrom": 2.733, "formation_energy_ev_per_atom": -0.08, "static_dielectric_constant": 26.554, "refractive_index": 4.683, "tauc_gap_ev": 0.351, "bulk_modulus_gpa": 24.513, "shear_modulus_gpa": 12.712, "electronic_dielectric_constant": 18.054, "hse06_gap_between_levels_at_gamma_ev": 0.65, "failures": [], "structure_from_the_learned_potential": {"cubic_cell_side_angstrom": 14.605, "positions_angstrom": {"As": [[3.303, 5.39, 3.807], [12.535, 8.844, 10.581], [1.939, 9.404, 9.906], [8.99, 9.792, 12.077], [4.97, 11.487, 12.288], [13.38, 12.9, 9.89], [10.217, 3.759, 5.638], [1.862, 7.013, 9.274], [5.854, 7.812, 10.7], [1.624, 6.987, 2.914]], "Ge": [[1.379, 9.48, 12.345], [9.168, 1.396, 9.831], [7.778, 13.429, 13.815], [4.093, 9.733, 6.889], [7.052, 8.467, 12.774], [11.589, 3.541, 1.367], [5.697, 10.249, 5.059], [8.398, 4.303, 4.097], [3.166, 8.388, 13.714], [10.212, 1.323, 6.104], [7.198, 12.473, 11.497], [5.315, 4.624, 13.219], [3.608, 14.493, 11.236], [1.135, 4.799, 14.105], [11.706, 13.556, 8.292], [3.402, 13.155, 13.394], [4.512, 9.911, 10.403], [0.292, 14.052, 5.858], [10.27, 7.927, 11.075], [11.996, 3.791, 3.912], [3.282, 5.922, 6.172], [2.831, 9.023, 3.849], [13.822, 5.396, 12.642], [13.531, 9.12, 12.766], [2.538, 6.556, 0.674], [2.845, 3.873, 7.464], [5.262, 9.769, 13.992], [13.331, 10.909, 4.937], [10.508, 6.709, 2.466], [2.768, 2.204, 10.819]], "In": [[11.198, 0.872, 1.599], [7.711, 13.297, 6.076], [12.543, 13.505, 12.45], [9.992, 10.063, 14.517], [0.272, 0.847, 1.068], [5.255, 14.138, 7.674], [9.447, 10.149, 7.606], [7.216, 1.484, 2.519], [13.888, 9.147, 2.458], [0.17, 4.208, 7.42], [14.11, 10.51, 8.909], [7.25, 4.66, 7.557], [7.442, 2.542, 12.984], [2.103, 13.125, 3.852], [10.887, 6.567, 6.467], [0.526, 14.5, 8.539], [2.002, 3.026, 3.849], [13.996, 6.644, 10.259], [5.171, 11.118, 1.66], [9.961, 5.535, 12.252]], "Te": [[0.018, 3.7, 1.591], [12.241, 13.358, 5.65], [2.06, 10.886, 1.955], [4.462, 3.749, 9.494], [12.165, 9.401, 6.872], [8.189, 11.844, 1.224], [6.173, 0.32, 10.75], [6.036, 10.855, 8.517], [12.69, 6.345, 4.159], [8.483, 4.016, 10.331], [13.202, 13.612, 2.275], [10.082, 0.232, 13.475], [7.891, 1.623, 7.464], [12.346, 5.08, 8.565], [1.146, 12.037, 12.55], [3.857, 6.568, 11.891], [4.805, 5.317, 1.1], [11.68, 1.548, 8.709], [9.258, 14.6, 3.662], [10.795, 9.346, 2.511], [9.008, 7.614, 8.736], [5.111, 12.738, 4.098], [7.919, 6.367, 14.068], [8.761, 3.704, 1.526], [11.93, 3.596, 12.719], [14.022, 2.508, 5.228], [0.326, 2.389, 9.895], [2.962, 2.996, 13.335], [8.546, 6.88, 4.448], [3.232, 1.66, 6.168], [5.426, 8.574, 3.045], [2.87, 13.07, 9.175], [14.524, 0.806, 12.958], [8.348, 10.457, 5.03], [5.276, 7.31, 7.039], [2.84, 0.802, 2.197], [9.344, 12.635, 8.892], [6.113, 3.147, 4.547], [5.909, 0.373, 0.321], [1.022, 7.183, 6.742], [12.643, 11.191, 14.166], [0.95, 11.334, 6.387], [12.936, 7.156, 14.399]]}}, "structure_relaxed_by_dft": {"cubic_cell_side_angstrom": 14.652, "positions_angstrom": {"As": [[3.316, 5.348, 3.812], [12.608, 9.013, 10.56], [2.054, 9.416, 9.951], [9.015, 9.867, 12.007], [4.883, 11.443, 12.354], [13.381, 12.962, 9.921], [10.232, 3.837, 5.769], [1.892, 7.011, 9.391], [5.879, 7.751, 10.721], [1.633, 6.907, 2.919]], "Ge": [[1.46, 9.489, 12.4], [8.9, 1.487, 9.852], [7.776, 13.461, 13.837], [4.155, 9.596, 6.913], [7.113, 8.501, 12.767], [11.694, 3.636, 1.241], [5.825, 10.264, 5.131], [8.452, 4.343, 4.118], [3.231, 8.336, 13.793], [9.909, 1.373, 6.31], [7.096, 12.437, 11.584], [5.303, 4.543, 13.288], [3.511, 14.485, 11.302], [1.152, 4.794, 14.163], [11.651, 13.694, 8.402], [3.411, 13.156, 13.494], [4.517, 9.815, 10.492], [0.184, 14.426, 5.833], [10.393, 8.018, 11.043], [11.98, 3.707, 3.94], [3.3, 5.835, 6.197], [2.869, 8.99, 3.776], [13.891, 5.44, 12.68], [13.618, 9.191, 12.771], [2.601, 6.506, 0.711], [2.852, 3.755, 7.494], [5.335, 9.74, 14.046], [13.347, 11.171, 4.891], [10.542, 6.697, 2.438], [2.721, 2.184, 10.886]], "In": [[11.186, 0.974, 1.52], [8.007, 13.444, 6.127], [12.464, 13.494, 12.439], [10.018, 10.061, 14.461], [0.246, 0.767, 1.125], [5.256, 13.857, 7.69], [9.623, 10.308, 7.712], [7.205, 1.573, 2.416], [13.904, 9.27, 2.561], [0.204, 4.18, 7.621], [14.296, 10.634, 8.749], [7.764, 4.825, 7.412], [7.774, 2.878, 13.267], [2.225, 12.824, 3.796], [10.972, 6.702, 6.37], [0.37, 14.652, 8.532], [2.064, 2.926, 3.917], [14.009, 6.756, 10.288], [5.305, 11.092, 1.686], [9.999, 5.644, 12.215]], "Te": [[0.056, 3.646, 1.604], [12.155, 13.555, 5.758], [2.196, 10.707, 1.739], [4.44, 3.647, 9.54], [12.246, 9.481, 6.779], [8.248, 11.887, 1.219], [6.068, 0.158, 10.737], [5.982, 10.79, 8.594], [12.767, 6.285, 4.082], [8.289, 4.164, 10.415], [13.123, 13.687, 2.353], [10.04, 0.213, 13.451], [7.496, 1.776, 7.533], [12.389, 5.213, 8.568], [1.132, 12.038, 12.738], [3.91, 6.49, 11.952], [4.878, 5.264, 1.124], [11.462, 1.652, 8.736], [9.291, 0.123, 3.508], [10.815, 9.354, 2.433], [9.094, 7.711, 8.713], [5.207, 12.728, 4.141], [8.054, 6.503, 14.146], [8.818, 3.785, 1.474], [11.924, 3.665, 12.841], [14.097, 2.577, 5.333], [0.242, 2.457, 10.086], [2.975, 2.988, 13.417], [8.587, 6.938, 4.412], [3.205, 1.506, 6.232], [5.507, 8.556, 3.119], [2.699, 13.136, 9.228], [14.558, 0.668, 13.054], [8.472, 10.458, 5.139], [5.348, 7.153, 7.051], [2.805, 0.605, 2.281], [9.34, 12.715, 9.171], [6.091, 3.245, 4.425], [5.976, 0.567, 0.093], [1.105, 7.154, 6.83], [12.701, 11.212, 14.244], [1.114, 11.487, 6.184], [12.981, 7.232, 14.408]]}}, "run_times": ["melt and quench on a learned NEP in LAMMPS, and an anneal on PET-MAD-S 1.6, 6 runs (97 to 103 atoms): 942 to 1,243 s each on 4 vCPUs (AMD EPYC).", "r²SCAN+rVV10 relaxation in VASP, 6 runs (97 to 103 atoms): 496 to 2,114 s each on 16 vCPUs (AMD EPYC, Intel Xeon).", "r²SCAN response to a field in VASP, with no result: 90 s on 16 vCPUs (AMD EPYC).", "r²SCAN+rVV10 elastic constants in VASP, 6 runs (97 to 103 atoms): 616 to 1,157 s each on 16 vCPUs (AMD EPYC, Intel Xeon).", "HSE06 levels in VASP, 4 runs (97 to 103 atoms): 142 to 275 s each on 16 vCPUs (AMD EPYC, Intel Xeon).", "r²SCAN optical spectrum in VASP, 4 runs (97 to 103 atoms): 495 to 608 s each on 16 vCPUs (AMD EPYC).", "r²SCAN response to a field in VASP, 3 runs (97 to 103 atoms): 2,502 to 4,949 s each on 16 vCPUs (AMD EPYC).", "r²SCAN+rVV10 force constants in VASP, 3 runs (97 to 103 atoms): 643 to 762 s each on 16 vCPUs (AMD EPYC, Intel Xeon)."]}